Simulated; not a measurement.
{"formula": "YPd2Ge2", "space_group": "I4/mmm", "property": "dilute substitutional solute", "of": {"solute": "Ga"}, "method": {"name": "r²SCAN supercell, relaxed in a fixed cell and corrected for its strain", "program": "dft", "known_error": "In pure non-magnetic metals, plain r²SCAN missed 22 measured heats of solution by 0.13 eV on average and up to 0.5, 32 changes of volume by 0.6 Å³ and up to 3.8, with transition metals' the worst, and 18 bindings with a vacancy by 0.07 eV and up to 0.2, and all three heats at saturation were 0.3 to 0.7 eV too high; no compound was checked."}, "notes": ["One atom of Ga took the place of one of Ge or Pd or Y in a supercell of 50 atoms that repeats every 9.5 Å, and the atoms were relaxed in the fixed cell. Each of three unlike sites was calculated."], "caution": "The crystal's structure or ground state is in some doubt; see the notes after the results.", "structure": {"cell": {"a": 4.233, "c": 10.152}, "sites": [["Y", "2a", 0, 0, 0], ["Pd", "4d", 0, 0.5, 0.25], ["Ge", "4e", 0, 0, 0.3806]], "relaxed_in": "r²SCAN", "starting_structure": "a calculated one from the Open Quantum Materials Database"}, "values": {"replaces": "Ge", "heat_of_solution_from_its_element_eV": -0.35, "chemical_potential_of_the_replaced_atom_for_that_heat_from_its_element_eV": -0.35, "replaces_at_saturation": "Pd", "heat_of_solution_at_saturation_eV": 0.24, "change_of_volume_Å3_per_solute_atom": 0.2}, "ground_state": {"method": "r²SCAN", "program": "dft", "energy_above_hull_meV_per_atom": 0, "magnetic_order": "none"}, "notes_on_the_results": {"notes": ["Its heat of solution on Ge is −0.35 eV, counted from α-Ga (space group Cmce), so dissolving it gives off heat. That is for the growth of the host that favours the solute most, with a chemical potential, counted from the element at 0 K, of −0.35 eV for Ge, in equilibrium with solid Y₃Pd₄Ge₄ (structure by analogy) and solid YPd₃Ge₂ from Alexandria. The heat would be −0.10 eV on Pd and 1.69 eV on Y, in the growth that favours each. So those differences needn't be site preferences. The Ga prefers the site of Ge to that of Pd by 0.55 eV where the host is grown poorest in Ge, the site of Pd to that of Ge by 0.09 eV where it is poorest in Pd, and the site of Ge to that of Pd by 0.03 eV where it is poorest in Y. At saturation the heat on Pd is 0.24 eV, with chemical potentials, counted from the elements at 0 K, of −0.34 eV for Ga and −0.97 eV for Pd, in equilibrium with solid PdGa from the Materials Project, solid Y₅Pd₄Ge₆ (structure by analogy) and solid Y₂PdGe₆ (structure by analogy). That heat depends on how stable solid Y₅Pd₄Ge₆ and solid Y₂PdGe₆ really are, for which only a predicted structure was used. The higher the heat at saturation, the less dissolves.", "With the Ga on Ge, relaxing moves the nearest atoms: 1 Ge by 0.04 Å inwards; 4 Pd by 0.02 Å outwards. The Ga ends 0.05 Å off the site, and as nearest neighbours has 1 Ge at 2.43 Å and 4 Pd at 2.49 Å. By the cell's stress and the host's bulk modulus, each atom of Ga would hardly change the crystal's volume, by 0.2 Å³. This state has no moments, and no run started with one on the solute.", "On Pd the Ga would change the volume by +1.7 Å³, and has 4 Ge at 2.56 Å and 4 Pd at 2.96 to 2.98 Å. On Y it would change the volume by +1.9 Å³, and has 10 Ge at 3.24 to 3.85 Å and 8 Pd at 3.31 Å.", "No site between the atoms was calculated. Each cell was relaxed again after the Ga had been pushed 0.3 Å off its place, so that no symmetry could hold it. That gained no more than 0.02 eV. A lower form may still have been missed. Zero-point motion and the entropy of vibrations are left out.", "The remaining notes are on the crystal's structure and ground state.", "Learned potentials relaxed some other structures of this formula and put them higher, and DFT didn't calculate them, so one may still be lower."]}, "run_times": {"this_property": ["Choice of a supercell: 3 s on 16 vCPUs (AMD EPYC).", "r²SCAN single point, 9 runs: from 27 s (5 atoms, 1,750 k-points) to 4.8 min (50 atoms, 175 k-points) on 16 vCPUs (AMD EPYC), summing to 16 min.", "r²SCAN relaxation in a fixed cell, 9 runs (50 atoms, 18 k-points): from 28 s (4 steps) to 67 s (5 steps) on 16 vCPUs (AMD EPYC), summing to 7.9 min.", "Together these used 6.5 vCPU-hours.", "Its runs, timed or not, include those on the perfect crystal, but not any shared ones behind its elements' energies and its competing phases."]}}